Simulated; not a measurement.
{"formula": "Cr3Ti3Nb2O16", "space_group": "P1", "property": "band gap and magnetic moments under pressure", "method": {"name": "r²SCAN+U (U = 1 eV on Cr and 1.4 eV on Ti), from cells of slightly less and more volume with the shape and atoms relaxed, at 0 K", "program": "dft", "known_error": "In our tests of r²SCAN on nine mostly stiff crystals without moments, the gap's dE/d ln V was on average 1.0 eV from the measured one and its dE/dP 7 meV per GPa, though a soft crystal's error per GPa can be many times that, and those tests say nothing of a magnet's slopes."}, "notes": ["The remaining notes are on the crystal's structure and ground state.", "In our tests on oxides, the gap in r²SCAN with a U missed measured ones by 0.5 eV on average, and was about as often too wide as too narrow.", "r²SCAN+U can choose the wrong magnetic order, or give one to a crystal that really has none."], "caution": "Some of these results are doubtful; see the notes after them.", "structure": {"cell": {"a": 5.869, "b": 5.9, "c": 9.233, "alpha": 90.34, "beta": 90.86, "gamma": 119.73}, "sites": [["Cr", "1a", 0, 0, 0], ["Cr", "1a", 0.0145, 0.5016, 0.0127], ["Cr", "1a", 0.1745, 0.8231, 0.4996], ["Ti", "1a", 0.4932, 0.4854, 0.0052], ["Ti", "1a", 0.6684, 0.3129, 0.5102], ["Ti", "1a", 0.6585, 0.8162, 0.5113], ["Nb", "1a", 0.1522, 0.3044, 0.2879], ["Nb", "1a", 0.4874, 0.9868, 0.7896], ["O", "1a", 0.0043, 0.4819, 0.3909], ["O", "1a", 0.1603, 0.3357, 0.899], ["O", "1a", 0.1706, 0.829, 0.8915], ["O", "1a", 0.3117, 0.6188, 0.1272], ["O", "1a", 0.3175, 0.1897, 0.126], ["O", "1a", 0.3626, 0.1372, 0.6278], ["O", "1a", 0.3617, 0.7008, 0.6289], ["O", "1a", 0.4904, 0.4816, 0.3912], ["O", "1a", 0.5113, -0.0091, 0.3965], ["O", "1a", 0.657, 0.8247, 0.8911], ["O", "1a", 0.6616, 0.3174, 0.8926], ["O", "1a", 0.7946, 0.133, 0.6298], ["O", "1a", 0.8375, 0.6549, 0.5994], ["O", "1a", 0.8445, 0.6629, 0.0947], ["O", "1a", 0.8833, 0.1915, 0.1268], ["O", "1a", 0.9999, 0.9882, 0.389]], "relaxed_in": "r²SCAN+U (U = 1 eV on Cr and 1.4 eV on Ti)", "starting_structure": "a calculated one from the Materials Project"}, "values": {"gap_slope_with_pressure_meV_per_GPa": null, "gap_slope_with_log_volume_eV": null, "least_direct_gap_slope_with_log_volume_eV": 5.71, "log_moment_slope_with_log_volume": 0.14, "hydrostatic_bulk_modulus_GPa": 119}, "ground_state": {"method": "r²SCAN+U", "program": "dft", "energy_above_hull_meV_per_atom": 113, "band_gap_eV": 0.5, "magnetic_order": "ferromagnetic", "kind_of_order_is_decided_in_this_method": false}, "notes_on_the_results": {"notes": ["With 2% less and more volume (steps of 0.02 in ln V), and the shape and atoms relaxed, in the same magnetic order, the pressure changes by +2.54 and −2.23 GPa, which is a bulk modulus of 119 GPa. Each 1% of volume changes a by 0.30%, b by 0.24% and c by 0.43%, and the angles too.", "The r²SCAN+U gap changes by −111 meV when squeezed and by +127 meV when stretched. Those make no single slope. The squeezed side alone gives a dE/d ln V of 5.53 eV and the stretched side 6.37, and neither counts as a result.", "The least direct gap changes by −111 meV when squeezed and by +118 meV when stretched, so its dE/d ln V is 5.71 eV and its dE/dP is −47.8 meV per GPa.", "The integral of the spin density's size, which is 0.37 μB per atom, changes by −0.31% when squeezed and by +0.26% when stretched, so d ln m/d ln V is 0.14. The net moment doesn't change.", "The remaining notes are on the crystal's structure and ground state.", "The magnetic order is undecided, since the lowest states are too close to rank with confidence.", "The gap depends on the order: in r²SCAN+U and on the same k-points, another state, with opposed spins and no net moment, has a gap that is 0.05 eV wider."]}, "run_times": {"this_property": ["r²SCAN+U relaxation in a fixed cell, 9 runs (24 atoms, 168 k-points, spin-polarised): from 1.8 min (1 step) to 11 min (7 steps) on 16 vCPUs, summing to 74 min.", "r²SCAN+U single point with band energies, 3 runs (24 atoms, 168 k-points, spin-polarised): from 2.4 min (bands at 97 k-points) to 4.6 min (bands at 98 k-points) on 16 vCPUs (Intel Xeon), summing to 10 min.", "Together these used 22 vCPU-hours."]}}